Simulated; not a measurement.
{"formula": "C13H11Cl2N", "space_group": "P-1", "property": "electric field gradients and quadrupole couplings", "method": {"name": "r²SCAN+rVV10", "program": "dft", "known_error": "In our tests on 74 crystals, 83 quadrupole couplings of various elements lay typically 10% from the measured ones, and within 25% four times in five, though small ones can be far off."}, "notes": ["The gradients are for atoms at rest. Vzz is the tensor's principal value of largest size. A coupling is the size of eQVzz/h, for the isotope's tabulated quadrupole moment Q (Stone, IAEA, INDC(NDS)-0833, 2021). A site's number counts its element's sites in the structure's order.", "Our tests had no ²H, and no ¹⁴N in a molecule. Where water or a CH₃, NH₃ or NH₄ group turns, a measured coupling is an average, and can be far smaller.", "The remaining notes are on the crystal's structure and ground state.", "In a crystal of molecules, the gap in r²SCAN+rVV10 was typically 35 to 45% narrower than by G₀W₀ in our tests."], "caution": "Some of these results are doubtful; see the notes after them.", "structure": {"cell": {"a": 8.191, "b": 8.727, "c": 9.064, "alpha": 108.55, "beta": 96.29, "gamma": 114.95}, "sites": [["C", "2i", 0.0161, 0.1656, 0.3763], ["C", "2i", 0.0204, 0.9753, 0.7743], ["C", "2i", 0.0695, 0.7225, 0.3825], ["C", "2i", 0.0928, 0.4441, 0.6711], ["C", "2i", 0.1134, 0.8711, 0.5299], ["C", "2i", 0.1457, 0.601, 0.8305], ["C", "2i", 0.1775, 0.1445, 0.8264], ["C", "2i", 0.2127, 0.4614, 0.5675], ["C", "2i", 0.2723, 0.0479, 0.588], ["C", "2i", 0.305, 0.1836, 0.7341], ["C", "2i", 0.3574, 0.7263, 0.8971], ["C", "2i", 0.3992, 0.633, 0.6186], ["C", "2i", 0.4359, 0.7946, 0.7723], ["H", "2i", 0.0788, 0.0539, 0.1556], ["H", "2i", 0.0772, 0.6811, 0.8144], ["H", "2i", 0.0895, 0.5456, 0.9167], ["H", "2i", 0.3692, 0.0763, 0.5158], ["H", "2i", 0.3714, 0.8734, 0.7452], ["H", "2i", 0.3897, 0.8425, 1.0096], ["H", "2i", 0.4127, 0.6715, 0.5151], ["H", "2i", 0.4267, 0.3196, 0.7786], ["H", "2i", 0.4227, 0.6495, 0.9274], ["H", "2i", 0.4128, 0.111, 0.1794], ["H", "2i", 0.5082, 0.5935, 0.636], ["N", "2i", 0.1739, 0.3297, 0.4253], ["Cl", "2i", 0.2187, 0.3172, 0.0107], ["Cl", "2i", 0.2261, 0.7543, 0.2661]], "relaxed_in": "r²SCAN+rVV10", "starting_structure": "a measured one from the Crystallography Open Database"}, "values": {"sites": {"C1": {"Vzz_1e21_V_per_m2": 2.42, "asymmetry": 0.59}, "C2": {"Vzz_1e21_V_per_m2": 2.29, "asymmetry": 0.05}, "C3": {"Vzz_1e21_V_per_m2": -3.64, "asymmetry": 0.63}, "C4": {"Vzz_1e21_V_per_m2": 2.41, "asymmetry": 0.1}, "C5": {"Vzz_1e21_V_per_m2": 2.05, "asymmetry": 0.31}, "C6": {"Vzz_1e21_V_per_m2": 1.02, "asymmetry": 0.63}, "C7": {"Vzz_1e21_V_per_m2": -3.61, "asymmetry": 0.61}, "C8": {"Vzz_1e21_V_per_m2": 3.25, "asymmetry": 0.34}, "C9": {"Vzz_1e21_V_per_m2": 2.84, "asymmetry": 0.23}, "C10": {"Vzz_1e21_V_per_m2": 2.39, "asymmetry": 0.41}, "C11": {"Vzz_1e21_V_per_m2": -0.54, "asymmetry": 0.77}, "C12": {"Vzz_1e21_V_per_m2": 0.75, "asymmetry": 0.58}, "C13": {"Vzz_1e21_V_per_m2": -0.47, "asymmetry": 0.88}, "H1": {"Vzz_1e21_V_per_m2": 2.89, "asymmetry": 0.06, "isotope": "2H", "quadrupole_coupling_size_MHz": 0.2, "highest_NQR_line_MHz": 0.153}, "H2": {"Vzz_1e21_V_per_m2": 2.69, "asymmetry": 0.02, "isotope": "2H", "quadrupole_coupling_size_MHz": 0.186, "highest_NQR_line_MHz": 0.14}, "H3": {"Vzz_1e21_V_per_m2": 2.77, "asymmetry": 0.04, "isotope": "2H", "quadrupole_coupling_size_MHz": 0.191, "highest_NQR_line_MHz": 0.145}, "H4": {"Vzz_1e21_V_per_m2": 2.88, "asymmetry": 0.07, "isotope": "2H", "quadrupole_coupling_size_MHz": 0.199, "highest_NQR_line_MHz": 0.152}, "H5": {"Vzz_1e21_V_per_m2": 2.72, "asymmetry": 0.02, "isotope": "2H", "quadrupole_coupling_size_MHz": 0.188, "highest_NQR_line_MHz": 0.142}, "H6": {"Vzz_1e21_V_per_m2": 2.78, "asymmetry": 0.02, "isotope": "2H", "quadrupole_coupling_size_MHz": 0.192, "highest_NQR_line_MHz": 0.145}, "H7": {"Vzz_1e21_V_per_m2": 2.76, "asymmetry": 0.04, "isotope": "2H", "quadrupole_coupling_size_MHz": 0.191, "highest_NQR_line_MHz": 0.145}, "H8": {"Vzz_1e21_V_per_m2": 2.87, "asymmetry": 0.07, "isotope": "2H", "quadrupole_coupling_size_MHz": 0.198, "highest_NQR_line_MHz": 0.152}, "H9": {"Vzz_1e21_V_per_m2": 2.72, "asymmetry": 0.01, "isotope": "2H", "quadrupole_coupling_size_MHz": 0.188, "highest_NQR_line_MHz": 0.141}, "H10": {"Vzz_1e21_V_per_m2": 2.77, "asymmetry": 0.02, "isotope": "2H", "quadrupole_coupling_size_MHz": 0.191, "highest_NQR_line_MHz": 0.144}, "H11": {"Vzz_1e21_V_per_m2": 2.63, "asymmetry": 0.04, "isotope": "2H", "quadrupole_coupling_size_MHz": 0.182, "highest_NQR_line_MHz": 0.138}, "N": {"Vzz_1e21_V_per_m2": -9.03, "asymmetry": 0.13, "isotope": "14N", "quadrupole_coupling_size_MHz": 4.46, "highest_NQR_line_MHz": 3.49}, "Cl1": {"Vzz_1e21_V_per_m2": 34.9, "asymmetry": 0.12, "Vzz_axis": "towards a neighbouring C", "isotope": "35Cl", "quadrupole_coupling_size_MHz": 68.9, "highest_NQR_line_MHz": 34.5}, "Cl2": {"Vzz_1e21_V_per_m2": 34.1, "asymmetry": 0.2, "Vzz_axis": "towards a neighbouring C", "isotope": "35Cl", "quadrupole_coupling_size_MHz": 67.3, "highest_NQR_line_MHz": 33.9}}}, "ground_state": {"method": "r²SCAN+rVV10", "program": "dft", "energy_above_hull_meV_per_atom": 199, "magnetic_order": "none"}, "notes_on_the_results": {"notes": ["By Löwdin's projections, Cl1's p orbital along the axis of Vzz holds 1.27 electrons, and the two across it 1.93 each on average; Cl2's p orbital along the axis of Vzz holds 1.28 electrons, and the two across it 1.93 each on average. These counts move charge from anions to cations, so they compare only between sites with like neighbours, and to about 0.03 electron. In our tests such counts followed large changes of a gradient, but not always those of about 10%.", "Where the asymmetry is near 1, Vzz's sign and axis say little."]}, "run_times": {"this_property": ["r²SCAN+rVV10 single point with electric field gradients (54 atoms, 80 k-points): 16 s on 16 vCPUs (AMD EPYC).", "r²SCAN+rVV10 single point (54 atoms, 80 k-points): 25 s on 16 vCPUs (AMD EPYC).", "Together these used 11 vCPU-minutes."]}}